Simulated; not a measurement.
{"material": "amorphous Zr₀.₈Hf₀.₂O₁.₂₂N₀.₅₂ on Ge", "family": "amorphous insulators on silicon, germanium and other cubic channels", "design": {"channel": "Ge", "host": "Zr", "guest": "Hf", "share": 0.2, "nitrogen": 0.3}, "what": "one periodic stack of amorphous Zr₀.₈Hf₀.₂O₁.₂₂N₀.₅₂ and Ge(001), with two interfaces", "formula": "Hf9Zr37Ge88N28O66", "method": "A stack is periodic, with two abrupt interfaces on Ge(001), and has no native oxide, interlayer, hydrogen or fixed charge. The insulator has just enough extra anions to take the electrons of the faces' cut bonds. The insulator was melted and quenched between the faces by the learned potential PET-MAD, with every mass set to 25 u, under restraints that keep the channel whole, its back bonds free of anions, the anions apart and the film unpolarised. Then r²SCAN relaxed it for up to about eight steps at one k-point, with the channel's inner planes held, and lined up the two sides by the potentials at their atoms. The insulator's edges are medians over 6 cells of the glass alone, which PET-MAD quenched and r²SCAN relaxed. They are from PBE0 with 1/ε∞ of exact exchange, in one snapshot of PET-MAD's zero-point and 300 K vibrations. The channel's edges are HSE06's at r²SCAN's lattice, with the valence edge raised as spin–orbit coupling raises r²SCAN's. The code is our DFT code, but for the channel's lattice and spin–orbit shift and the glass's ε∞, which are VASP's.", "check_against_measurements": {"summary": "This method failed its check, against internal photoemission from one group on 12 channels and photoemission from seven groups on silicon. Between channels, a change in the insulator's conduction edge over the channel's valence edge was 0.68 eV off (root mean square), where 0.5 was allowed and predicting no change gives 0.70. A change of insulator was 0.69 eV off for electrons, against 0.64, and 0.87 for holes, against 0.92. Without silica, both were about twice as far off as predicting no change. Against internal photoemission, the conduction edges of insulators other than silica lay 0.5 eV too low on silicon, on average, and 0.5 eV too high on germanium. Barriers for holes were 0.7 eV too high on average, and Al₂O₃'s and HfO₂'s on silicon 0.9 to 2.3 eV too high. Nine of the alloy channels weren't compared, SiGe among them. The channel's gap, which the barrier for electrons subtracts, is unchecked, as are the density, the permittivity and the bonds.", "properties": {}}, "caveats": ["The potential feels no long-range field, and it sets where the ions near the interface end up, and so the interface's dipole. Melting eight pairs again in r²SCAN moved their mean barriers by up to 0.7 eV, and the standard errors leave that out.", "A stack has a gap if r²SCAN gives it over 0.3 eV at its one k-point. The others are averaged in, and the mean is unsound if they are the majority.", "By our own rule, a cell is partly crystallised if its cations' strongest Bragg peak is over half a perfect crystal's. Glassy ones have 0.15 to 0.4 of it, and some lie between.", "The hybrid's gaps of these glasses can miss those of real films by about 2 eV either way. Silica's is 9.9 eV against a measured 8.9 (Afanas'ev and Stesmans, 2000)."], "this_stack": {"electron_barrier_ev": 1.269, "hole_barrier_ev": 2.103, "r2scan_gap_at_one_k_point_ev": 0.438}, "mean_of_all_stacks": {"electron_barrier_ev": 1.471, "hole_barrier_ev": 1.901, "percent_with_a_gap": 60.0}, "partly_crystallised": false, "strongest_bragg_peak_of_the_cations": 0.351, "mean_atom_of_the_channel_faces": {"bonds_to_insulator_anions": 1.875, "bonds_to_insulator_cations": 0.062, "bonds_along_the_face": 0.125, "share_with_under_four_bonds": 0.0}, "largest_force_left_ev_angstrom": 0.104, "quench_ps": 13.8, "structure_from_learned_potential": {"lattice_angstrom": [[11.361, 0.0, 0.0], [0.0, 11.361, 0.0], [0.0, 0.0, 31.101]], "sites_fractional": [["Ge", 0.0431, 0.0301, 0.4587], ["Ge", 0.2468, 0.2445, 0.4527], ["Ge", 0.9869, 0.4788, 0.4542], ["Ge", 0.2621, 0.7641, 0.4657], ["Ge", 0.4822, 0.9724, 0.4554], ["Ge", 0.7822, 0.2785, 0.4567], ["Ge", 0.5299, 0.5326, 0.4558], ["Ge", 0.6981, 0.6834, 0.4545], ["Ge", 0.1247, 0.3728, 0.4078], ["Ge", 0.3804, 0.121, 0.41], ["Ge", 0.1346, 0.8752, 0.4131], ["Ge", 0.3687, 0.6253, 0.4147], ["Ge", 0.6283, 0.3773, 0.4123], ["Ge", 0.8836, 0.1255, 0.414], ["Ge", 0.63, 0.8632, 0.4134], ["Ge", 0.8729, 0.6226, 0.4119], ["Ge", 0.9993, 0.2471, 0.3645], ["Ge", 0.2515, 0.9999, 0.365], ["Ge", 0.0008, 0.7534, 0.3681], ["Ge", 0.2512, 0.5012, 0.3661], ["Ge", 0.5031, 0.2512, 0.3666], ["Ge", 0.7533, 0.998, 0.3688], ["Ge", 0.4963, 0.7485, 0.3666], ["Ge", 0.7508, 0.4995, 0.3647], ["Ge", 0.125, 0.125, 0.3196], ["Ge", 0.375, 0.375, 0.3196], ["Ge", 0.125, 0.625, 0.3196], ["Ge", 0.375, 0.875, 0.3196], ["Ge", 0.625, 0.125, 0.3196], ["Ge", 0.875, 0.375, 0.3196], ["Ge", 0.625, 0.625, 0.3196], ["Ge", 0.875, 0.875, 0.3196], ["Ge", 0.0, 0.0, 0.274], ["Ge", 0.25, 0.25, 0.274], ["Ge", 0.0, 0.5, 0.274], ["Ge", 0.25, 0.75, 0.274], ["Ge", 0.5, 0.0, 0.274], ["Ge", 0.75, 0.25, 0.274], ["Ge", 0.5, 0.5, 0.274], ["Ge", 0.75, 0.75, 0.274], ["Ge", 0.125, 0.375, 0.2283], ["Ge", 0.375, 0.125, 0.2283], ["Ge", 0.125, 0.875, 0.2283], ["Ge", 0.375, 0.625, 0.2283], ["Ge", 0.625, 0.375, 0.2283], ["Ge", 0.875, 0.125, 0.2283], ["Ge", 0.625, 0.875, 0.2283], ["Ge", 0.875, 0.625, 0.2283], ["Ge", 0.0, 0.25, 0.1826], ["Ge", 0.25, 0.0, 0.1826], ["Ge", 0.0, 0.75, 0.1826], ["Ge", 0.25, 0.5, 0.1826], ["Ge", 0.5, 0.25, 0.1826], ["Ge", 0.75, 0.0, 0.1826], ["Ge", 0.5, 0.75, 0.1826], ["Ge", 0.75, 0.5, 0.1826], ["Ge", 0.125, 0.125, 0.137], ["Ge", 0.375, 0.375, 0.137], ["Ge", 0.125, 0.625, 0.137], ["Ge", 0.375, 0.875, 0.137], ["Ge", 0.625, 0.125, 0.137], ["Ge", 0.875, 0.375, 0.137], ["Ge", 0.625, 0.625, 0.137], ["Ge", 0.875, 0.875, 0.137], ["Ge", 0.0022, 0.0003, 0.0907], ["Ge", 0.2432, 0.2546, 0.0891], ["Ge", 0.9965, 0.5054, 0.0895], ["Ge", 0.2501, 0.7478, 0.0956], ["Ge", 0.5021, 0.0071, 0.0892], ["Ge", 0.7529, 0.2476, 0.0877], ["Ge", 0.5088, 0.4921, 0.09], ["Ge", 0.7465, 0.7562, 0.0895], ["Ge", 0.1225, 0.3875, 0.0421], ["Ge", 0.3668, 0.126, 0.0434], ["Ge", 0.121, 0.8577, 0.05], ["Ge", 0.3838, 0.6341, 0.0539], ["Ge", 0.6213, 0.3612, 0.0382], ["Ge", 0.8961, 0.1364, 0.042], ["Ge", 0.6429, 0.8985, 0.0415], ["Ge", 0.8705, 0.6318, 0.0431], ["Ge", 0.9978, 0.2815, 0.9888], ["Ge", 0.267, 0.9596, 0.0079], ["Ge", 0.9915, 0.761, 0.9959], ["Ge", 0.2725, 0.5101, 0.0056], ["Ge", 0.4585, 0.2622, 0.9909], ["Ge", 0.8136, 0.9933, 0.99], ["Ge", 0.4899, 0.7767, 0.0112], ["Ge", 0.7727, 0.4794, 0.9984], ["Zr", 0.4348, 0.9042, 0.5445], ["N", 0.8859, 0.3831, 0.4818], ["O", 0.1311, 0.5739, 0.8286], ["O", 0.3452, 0.0009, 0.8843], ["O", 0.3689, 0.4087, 0.768], ["O", 0.9522, 0.1812, 0.8592], ["O", 0.6859, 0.0092, 0.7363], ["O", 0.0239, 0.7278, 0.736], ["Zr", 0.4008, 0.1435, 0.6128], ["N", 0.3461, 0.1927, 0.7378], ["Zr", 0.0347, 0.0371, 0.9348], ["O", 0.1015, 0.8353, 0.8123], ["N", 0.9184, 0.9035, 0.6978], ["Zr", 0.1213, 0.5875, 0.9038], ["O", 0.5534, 0.7815, 0.5696], ["Zr", 0.4796, 0.1303, 0.882], ["O", 0.7557, 0.0304, 0.6484], ["N", 0.6507, 0.8088, 0.6739], ["N", 0.5035, 0.5134, 0.5133], ["N", 0.6324, 0.7995, 0.7797], ["O", 0.2199, 0.4153, 0.8877], ["O", 0.9698, 0.6777, 0.8711], ["Zr", 0.7745, 0.4359, 0.7298], ["Zr", 0.8302, 0.737, 0.7148], ["O", 0.659, 0.7192, 0.86], ["Zr", 0.2636, 0.0576, 0.7092], ["O", 0.3194, 0.3288, 0.492], ["O", 0.2917, 0.2538, 0.5782], ["O", 0.4486, 0.4834, 0.6936], ["N", 0.6128, 0.5045, 0.7892], ["Zr", 0.3711, 0.412, 0.9219], ["O", 0.6855, 0.4393, 0.6636], ["Zr", 0.1239, 0.8882, 0.5521], ["N", 0.9355, 0.8968, 0.97], ["O", 0.4029, 0.6769, 0.645], ["O", 0.1253, 0.4287, 0.7356], ["O", 0.5116, 0.2529, 0.8375], ["O", 0.6987, 0.6046, 0.7137], ["O", 0.0791, 0.9654, 0.8773], ["O", 0.4131, 0.6536, 0.8192], ["Zr", 0.0335, 0.8184, 0.6498], ["O", 0.2644, 0.6683, 0.7512], ["N", 0.8699, 0.5814, 0.7656], ["O", 0.7297, 0.5437, 0.9434], ["O", 0.4757, 0.7027, 0.7212], ["O", 0.05, 0.6693, 0.955], ["O", 0.4955, 0.2524, 0.6544], ["O", 0.6926, 0.6407, 0.6168], ["N", 0.1811, 0.6344, 0.6648], ["N", 0.5207, 0.0099, 0.5978], ["Zr", 0.5617, 0.8733, 0.7226], ["Zr", 0.9563, 0.8366, 0.8515], ["O", 0.2229, 0.7307, 0.8851], ["N", 0.5282, 0.0267, 0.5075], ["O", 0.5131, 0.2612, 0.5666], ["Hf", 0.9341, 0.2099, 0.7905], ["O", 0.9117, 0.0334, 0.7711], ["O", 0.7502, 0.1525, 0.8143], ["Hf", 0.1045, 0.2794, 0.8762], ["O", 0.8525, 0.0868, 0.9412], ["Zr", 0.3033, 0.7514, 0.6952], ["Zr", 0.511, 0.8217, 0.8339], ["Zr", 0.6532, 0.3272, 0.8142], ["N", 0.7417, 0.2208, 0.5079], ["O", 0.0711, 0.5393, 0.4955], ["Zr", 0.8264, 0.4308, 0.9067], ["Zr", 0.1145, 0.5959, 0.5527], ["Hf", 0.7814, 0.1252, 0.8825], ["O", 0.7206, 0.6758, 0.5114], ["O", 0.0143, 0.953, 0.606], ["O", 0.7336, 0.3044, 0.8791], ["O", 0.6257, 0.3034, 0.7469], ["Zr", 0.0365, 0.8997, 0.751], ["Zr", 0.5908, 0.644, 0.9142], ["Zr", 0.6158, 0.6066, 0.5556], ["Zr", 0.0237, 0.2953, 0.6968], ["N", 0.9179, 0.4484, 0.6859], ["O", 0.3924, 0.9237, 0.7046], ["Hf", 0.8349, 0.0653, 0.7027], ["N", 0.877, 0.3783, 0.9698], ["O", 0.5732, 0.9846, 0.8313], ["Zr", 0.9621, 0.5058, 0.8184], ["Zr", 0.64, 0.1239, 0.5467], ["N", 0.2192, 0.1828, 0.8361], ["Hf", 0.8561, 0.3312, 0.5486], ["N", 0.2601, 0.506, 0.5744], ["O", 0.4691, 0.784, 0.8986], ["O", 0.5646, 0.6894, 0.9736], ["N", 0.989, 0.2186, 0.5696], ["N", 0.3885, 0.8562, 0.4791], ["O", 0.4991, 0.5087, 0.8975], ["Zr", 0.3054, 0.5216, 0.6371], ["Zr", 0.2183, 0.2904, 0.7763], ["O", 0.757, 0.9874, 0.5674], ["Zr", 0.4513, 0.563, 0.7652], ["O", 0.8365, 0.3643, 0.7923], ["O", 0.0179, 0.9603, 0.5083], ["O", 0.1479, 0.357, 0.6496], ["O", 0.9964, 0.4427, 0.8874], ["Zr", 0.2162, 0.0042, 0.8321], ["N", 0.25, 0.1125, 0.6467], ["N", 0.3807, 0.4026, 0.9887], ["N", 0.1942, 0.7445, 0.5183], ["O", 0.3394, 0.869, 0.8169], ["O", 0.6274, 0.085, 0.9075], ["N", 0.0731, 0.2148, 0.941], ["Zr", 0.7366, 0.9636, 0.7989], ["Hf", 0.5732, 0.6164, 0.666], ["Zr", 0.3167, 0.8541, 0.9194], ["O", 0.9713, 0.1539, 0.6577], ["O", 0.1921, 0.9696, 0.9558], ["O", 0.1856, 0.9936, 0.7665], ["O", 0.8211, 0.9574, 0.8606], ["N", 0.9164, 0.6772, 0.6615], ["N", 0.0872, 0.1966, 0.7461], ["Hf", 0.6216, 0.3432, 0.6133], ["O", 0.258, 0.5579, 0.9496], ["Hf", 0.3883, 0.3959, 0.545], ["O", 0.4944, 0.4854, 0.6037], ["Zr", 0.4678, 0.3097, 0.7184], ["O", 0.9561, 0.4964, 0.581], ["Zr", 0.6537, 0.8997, 0.6123], ["Zr", 0.8835, 0.0941, 0.6004], ["Zr", 0.8442, 0.5317, 0.6294], ["O", 0.801, 0.5304, 0.8508], ["O", 0.8668, 0.8206, 0.7937], ["O", 0.1497, 0.1375, 0.4759], ["Zr", 0.0537, 0.5705, 0.7075], ["Zr", 0.1393, 0.2238, 0.6087], ["O", 0.8565, 0.2381, 0.7263], ["N", 0.4381, 0.2401, 0.9321], ["O", 0.0725, 0.743, 0.5895], ["O", 0.7254, 0.4546, 0.5731], ["Hf", 0.7211, 0.639, 0.8041], ["O", 0.2778, 0.9682, 0.5657], ["O", 0.1631, 0.88, 0.6925], ["N", 0.7504, 0.2287, 0.5946], ["N", 0.3758, 0.8597, 0.9825], ["Zr", 0.2402, 0.7078, 0.8145], ["O", 0.0556, 0.3451, 0.8138]]}, "structure_after_r2scan": {"lattice_angstrom": [[11.361, 0.0, 0.0], [0.0, 11.361, 0.0], [0.0, 0.0, 31.101]], "sites_fractional": [["Ge", 0.038, 0.03, 0.4585], ["Ge", 0.2421, 0.2428, 0.4533], ["Ge", 0.9824, 0.4734, 0.4549], ["Ge", 0.2552, 0.764, 0.4666], ["Ge", 0.4751, 0.9712, 0.4564], ["Ge", 0.7761, 0.2754, 0.4576], ["Ge", 0.5265, 0.5314, 0.4561], ["Ge", 0.6936, 0.6826, 0.4553], ["Ge", 0.1227, 0.3722, 0.408], ["Ge", 0.3772, 0.1209, 0.4106], ["Ge", 0.129, 0.8741, 0.4122], ["Ge", 0.3654, 0.6246, 0.4145], ["Ge", 0.6236, 0.3754, 0.4118], ["Ge", 0.8788, 0.1246, 0.413], ["Ge", 0.6254, 0.8639, 0.4145], ["Ge", 0.8704, 0.6218, 0.4133], ["Ge", 0.9983, 0.246, 0.3649], ["Ge", 0.2497, 0.9986, 0.3657], ["Ge", 0.9974, 0.7503, 0.3678], ["Ge", 0.2495, 0.5004, 0.3659], ["Ge", 0.5009, 0.2489, 0.3662], ["Ge", 0.7499, 0.9954, 0.3685], ["Ge", 0.4947, 0.7477, 0.3672], ["Ge", 0.7496, 0.4981, 0.3656], ["Ge", 0.125, 0.125, 0.3196], ["Ge", 0.375, 0.375, 0.3196], ["Ge", 0.125, 0.625, 0.3196], ["Ge", 0.375, 0.875, 0.3196], ["Ge", 0.625, 0.125, 0.3196], ["Ge", 0.875, 0.375, 0.3196], ["Ge", 0.625, 0.625, 0.3196], ["Ge", 0.875, 0.875, 0.3196], ["Ge", 0.0, 0.0, 0.274], ["Ge", 0.25, 0.25, 0.274], ["Ge", 0.0, 0.5, 0.274], ["Ge", 0.25, 0.75, 0.274], ["Ge", 0.5, 0.0, 0.274], ["Ge", 0.75, 0.25, 0.274], ["Ge", 0.5, 0.5, 0.274], ["Ge", 0.75, 0.75, 0.274], ["Ge", 0.125, 0.375, 0.2283], ["Ge", 0.375, 0.125, 0.2283], ["Ge", 0.125, 0.875, 0.2283], ["Ge", 0.375, 0.625, 0.2283], ["Ge", 0.625, 0.375, 0.2283], ["Ge", 0.875, 0.125, 0.2283], ["Ge", 0.625, 0.875, 0.2283], ["Ge", 0.875, 0.625, 0.2283], ["Ge", 0.0, 0.25, 0.1826], ["Ge", 0.25, 0.0, 0.1826], ["Ge", 0.0, 0.75, 0.1826], ["Ge", 0.25, 0.5, 0.1826], ["Ge", 0.5, 0.25, 0.1826], ["Ge", 0.75, 0.0, 0.1826], ["Ge", 0.5, 0.75, 0.1826], ["Ge", 0.75, 0.5, 0.1826], ["Ge", 0.125, 0.125, 0.137], ["Ge", 0.375, 0.375, 0.137], ["Ge", 0.125, 0.625, 0.137], ["Ge", 0.375, 0.875, 0.137], ["Ge", 0.625, 0.125, 0.137], ["Ge", 0.875, 0.375, 0.137], ["Ge", 0.625, 0.625, 0.137], ["Ge", 0.875, 0.875, 0.137], ["Ge", 0.0001, 0.0028, 0.0914], ["Ge", 0.2433, 0.2546, 0.0893], ["Ge", 0.9954, 0.5052, 0.09], ["Ge", 0.2492, 0.7485, 0.0964], ["Ge", 0.503, 0.0063, 0.0896], ["Ge", 0.7504, 0.2504, 0.0881], ["Ge", 0.5067, 0.492, 0.0901], ["Ge", 0.7456, 0.7557, 0.0901], ["Ge", 0.1203, 0.3869, 0.0421], ["Ge", 0.3672, 0.1244, 0.044], ["Ge", 0.1196, 0.861, 0.0518], ["Ge", 0.3789, 0.6322, 0.0539], ["Ge", 0.6193, 0.3624, 0.0372], ["Ge", 0.8937, 0.14, 0.0428], ["Ge", 0.6392, 0.8943, 0.0417], ["Ge", 0.8678, 0.6311, 0.0437], ["Ge", 0.993, 0.2835, 0.9887], ["Ge", 0.2663, 0.9583, 0.0095], ["Ge", 0.9916, 0.7611, 0.9998], ["Ge", 0.2712, 0.5063, 0.0056], ["Ge", 0.4552, 0.2605, 0.9914], ["Ge", 0.8145, 0.9921, 0.9932], ["Ge", 0.485, 0.7742, 0.0122], ["Ge", 0.7717, 0.48, 0.9976], ["Zr", 0.4237, 0.9006, 0.5458], ["N", 0.8802, 0.3784, 0.4819], ["O", 0.1054, 0.5814, 0.831], ["O", 0.3365, 0.9979, 0.8862], ["O", 0.3559, 0.4074, 0.7678], ["O", 0.9456, 0.1755, 0.8615], ["O", 0.6777, 0.0008, 0.7394], ["O", 0.0111, 0.7231, 0.7367], ["Zr", 0.3916, 0.1411, 0.6136], ["N", 0.3409, 0.1887, 0.7395], ["Zr", 0.0297, 0.0347, 0.937], ["O", 0.0866, 0.8327, 0.8138], ["N", 0.9077, 0.8971, 0.6986], ["Zr", 0.1084, 0.5901, 0.907], ["O", 0.5413, 0.777, 0.5699], ["Zr", 0.4723, 0.1253, 0.8824], ["O", 0.7421, 0.0259, 0.65], ["N", 0.6405, 0.8032, 0.6756], ["N", 0.4969, 0.5113, 0.5131], ["N", 0.6157, 0.7953, 0.7817], ["O", 0.2172, 0.4089, 0.8857], ["O", 0.9636, 0.6964, 0.8894], ["Zr", 0.7619, 0.432, 0.7281], ["Zr", 0.8166, 0.733, 0.7127], ["O", 0.6481, 0.7097, 0.8606], ["Zr", 0.2479, 0.0615, 0.7109], ["O", 0.3133, 0.3251, 0.4933], ["O", 0.2837, 0.2537, 0.5792], ["O", 0.434, 0.4803, 0.6927], ["N", 0.6046, 0.5014, 0.7936], ["Zr", 0.3655, 0.4069, 0.9213], ["O", 0.6741, 0.4383, 0.6632], ["Zr", 0.1116, 0.8842, 0.5522], ["N", 0.9334, 0.8955, 0.9732], ["O", 0.3922, 0.6769, 0.6459], ["O", 0.0913, 0.4289, 0.7434], ["O", 0.5051, 0.2484, 0.8382], ["O", 0.6802, 0.5996, 0.7164], ["O", 0.0731, 0.963, 0.8799], ["O", 0.3992, 0.6459, 0.821], ["Zr", 0.0242, 0.8134, 0.6495], ["O", 0.2526, 0.6698, 0.7532], ["N", 0.8617, 0.5724, 0.7605], ["O", 0.7291, 0.5475, 0.9435], ["O", 0.4638, 0.699, 0.7224], ["O", 0.0631, 0.6633, 0.9644], ["O", 0.4892, 0.2476, 0.6548], ["O", 0.6816, 0.6397, 0.6176], ["N", 0.1694, 0.6315, 0.6667], ["N", 0.509, 0.0039, 0.5992], ["Zr", 0.5483, 0.8704, 0.7242], ["Zr", 0.9452, 0.834, 0.8557], ["O", 0.2164, 0.7256, 0.887], ["N", 0.5194, 0.0231, 0.509], ["O", 0.5049, 0.2562, 0.567], ["Hf", 0.9222, 0.1974, 0.7928], ["O", 0.9066, 0.0203, 0.7742], ["O", 0.7442, 0.1458, 0.8161], ["Hf", 0.0997, 0.277, 0.8774], ["O", 0.8448, 0.0835, 0.9438], ["Zr", 0.2926, 0.7502, 0.6971], ["Zr", 0.4997, 0.8133, 0.8357], ["Zr", 0.6442, 0.3254, 0.8144], ["N", 0.7343, 0.2169, 0.5085], ["O", 0.0714, 0.5261, 0.4963], ["Zr", 0.825, 0.4387, 0.9047], ["Zr", 0.1062, 0.5896, 0.5529], ["Hf", 0.7755, 0.1267, 0.8846], ["O", 0.7127, 0.6734, 0.5122], ["O", 0.0027, 0.9471, 0.6059], ["O", 0.732, 0.3103, 0.8782], ["O", 0.6158, 0.3038, 0.7463], ["Zr", 0.0329, 0.8928, 0.7506], ["Zr", 0.5821, 0.6405, 0.9161], ["Zr", 0.6063, 0.6044, 0.5563], ["Zr", 0.011, 0.2862, 0.6977], ["N", 0.9039, 0.4386, 0.6838], ["O", 0.3795, 0.9211, 0.7067], ["Hf", 0.8225, 0.056, 0.7039], ["N", 0.875, 0.3813, 0.9684], ["O", 0.5643, 0.9769, 0.8353], ["Zr", 0.9602, 0.4899, 0.8102], ["Zr", 0.6319, 0.1197, 0.5468], ["N", 0.2134, 0.1775, 0.8367], ["Hf", 0.8494, 0.3274, 0.5496], ["N", 0.2506, 0.5014, 0.576], ["O", 0.4603, 0.7784, 0.901], ["O", 0.556, 0.68, 0.9761], ["N", 0.98, 0.2146, 0.5715], ["N", 0.3772, 0.8598, 0.4798], ["O", 0.4986, 0.5008, 0.8992], ["Zr", 0.296, 0.523, 0.6386], ["Zr", 0.211, 0.284, 0.778], ["O", 0.7469, 0.9833, 0.569], ["Zr", 0.4442, 0.5593, 0.7674], ["O", 0.828, 0.3562, 0.7922], ["O", 0.0101, 0.9585, 0.5075], ["O", 0.1366, 0.3557, 0.6536], ["O", 0.9949, 0.4388, 0.8877], ["Zr", 0.2067, 0.999, 0.8333], ["N", 0.2395, 0.1139, 0.6473], ["N", 0.3796, 0.4003, 0.9889], ["N", 0.184, 0.74, 0.5182], ["O", 0.3284, 0.8621, 0.8203], ["O", 0.6211, 0.0897, 0.9091], ["N", 0.0672, 0.2124, 0.9423], ["Zr", 0.7249, 0.9541, 0.8024], ["Hf", 0.5619, 0.616, 0.6669], ["Zr", 0.3082, 0.8508, 0.9209], ["O", 0.9579, 0.1472, 0.6592], ["O", 0.1868, 0.9694, 0.9584], ["O", 0.1834, 0.9821, 0.7679], ["O", 0.813, 0.9579, 0.8635], ["N", 0.904, 0.6719, 0.6613], ["N", 0.0892, 0.1843, 0.7443], ["Hf", 0.6113, 0.3403, 0.6131], ["O", 0.2526, 0.5473, 0.9494], ["Hf", 0.3809, 0.3949, 0.546], ["O", 0.485, 0.4818, 0.6022], ["Zr", 0.4575, 0.3072, 0.7178], ["O", 0.9476, 0.4898, 0.5806], ["Zr", 0.6429, 0.8945, 0.6133], ["Zr", 0.8735, 0.0911, 0.602], ["Zr", 0.8327, 0.5262, 0.6284], ["O", 0.8172, 0.5412, 0.8477], ["O", 0.8432, 0.8015, 0.8012], ["O", 0.1433, 0.1367, 0.476], ["Zr", 0.0357, 0.565, 0.7073], ["Zr", 0.1316, 0.2272, 0.6095], ["O", 0.8511, 0.2264, 0.7289], ["N", 0.4305, 0.2347, 0.933], ["O", 0.0623, 0.7377, 0.5892], ["O", 0.7172, 0.4526, 0.5736], ["Hf", 0.7186, 0.6399, 0.8042], ["O", 0.2657, 0.9602, 0.5668], ["O", 0.1505, 0.8782, 0.6927], ["N", 0.7427, 0.2271, 0.5954], ["N", 0.3712, 0.8571, 0.9836], ["Zr", 0.2271, 0.7047, 0.816], ["O", 0.0477, 0.3284, 0.8147]]}, "definitions": "The barrier for holes is the channel's valence edge less the insulator's, and that for electrons is the insulator's conduction edge less the channel's. By our own rule, the glass's valence edge passes over one filled level for every 20 anions, which in oxides usually puts it 0.2 to 0.7 eV under the highest, and with nitrogen can put it further. Its conduction edge passes over up to as many empty levels that are spread over fewer than ten atoms.", "run_times": ["r²SCAN and HSE06 on the channel's crystal in our DFT code (8 atoms): 44 s on 16 vCPUs (Intel Xeon).", "melt, quench and vibrations of the glass with PET-MAD, 6 runs (96 atoms): 1,234 to 2,062 s each on 4 vCPUs (AMD EPYC, Intel Xeon).", "r²SCAN relaxation of the glass in our DFT code, 6 runs (96 atoms): 210 to 703 s each on 16 vCPUs (AMD EPYC, Intel Xeon).", "levels of the glass in our DFT code, once with HSE06 and twice with dielectric-dependent PBE0, 6 runs (96 atoms): 245 to 537 s each on 16 vCPUs (AMD EPYC, Intel Xeon).", "melt and quench of the insulator on the channel with PET-MAD, 10 runs (228 atoms): 616 to 1,154 s each on 16 vCPUs (AMD EPYC, Intel Xeon).", "r²SCAN relaxation of the stack in our DFT code, 10 runs (228 atoms): 273 to 1,086 s each on 16 vCPUs (AMD EPYC, Intel Xeon)."]}